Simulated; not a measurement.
{"material": "amorphous SiO₂/largely crystalline HfO₂ with an oxide layer of 75% Eu and 25% La", "family": "dipole layers between amorphous silica and largely crystalline hafnia", "design": {"dopant": "Eu", "codopant": "La", "share": 25}, "added_cations_1e14_per_cm2": {"Eu": 5.44, "La": 1.81}, "method": "Learned potentials made this structure. NEP89 quenched the two films, and PET-MAD relaxed them, and then, with every mass set to 25 u, melted the middle of the stack at 5000 K, held it at 3200 K for 4.5 ps, cooled it to 1400 K in 9 ps and then to 100 K, and relaxed it. r²SCAN in VASP at 420 eV (PAW, Γ point, dipole correction) then relaxed it for up to 12 steps, towards 0.12 eV/Å. Atoms tagged 0 stayed where the potentials put them, and those tagged 2 moved as one body. A threshold shift is the vacuum step of a blank, which is the same stack with a layer of HfO₂, less this stack's. The learned potential is poor for open 4f shells, so it melted Y in place of Eu, and only the DFT relaxation tells the two apart. There Eu is trivalent, with its 4f electrons held in the core, so their levels are left out of the gap. Our DFT code has no PAW file of Eu, Gd or Yb with 4f in the core, so VASP calculated these cells. The undoped ones are our DFT code's.", "check_against_measurements": "This method missed its check: for six elements, differences between mean shifts were 0.32 V off, where 0.25 was allowed and predicting no change gives 0.44. That supports a large change's direction, and not its size. The other quantities are unchecked. No measured shift was compared for Eu.", "limits": "There is no silicon channel, gate metal or fixed charge, and the layer was put at the interface by hand. The potentials have no explicit long-range electrostatics. PET-MAD's energies favour large dipoles more than r²SCAN's do, so it probably exaggerates differences between layers. The slab's free faces can set its gap. The melt's height is fixed by an assumed volume for each oxide, which the added thickness mostly repeats.", "note": "This is one small glass. Its step scatters from glass to glass by 0.6 to 1.2 V, depending on the layer, so only the mean of many is a prediction. A state's shares are of its weight inside VASP's PAW spheres, and another division would give other shares.", "zero_of_the_shifts": "The blank only adds HfO₂ to HfO₂, which should shift nothing, yet its vacuum step lies 0.26 ± 0.05 V from that of the stack with no layer, for an unknown cause. So the zero of these shifts is unsure by about that much, and those from the blank were mostly more negative than the measured ones.", "threshold_shift_of_all_cells_V": {"mean": -0.453, "standard_error": 0.068, "cells": 128, "mean_from_the_stack_with_no_layer": -0.188}, "r2SCAN": {"vacuum_step_hafnia_less_silica_eV": -1.847, "slab_gap_eV": 3.399, "highest_filled_state_shares": {"O": 0.85, "Si": 0.0, "Hf": 0.0, "Eu": 0.14, "La": 0.01}, "lowest_empty_state_shares": {"O": 0.25, "Si": 0.0, "Hf": 0.74, "Eu": 0.0, "La": 0.01}, "threshold_shift_V": 0.202, "largest_force_left_eV_per_angstrom": 0.402, "dopants": {"Eu": {"effective_coordination_number": 4.96, "oxygen_bond_angstrom": 2.292, "share_of_its_oxygens_on_Si": 0.33, "share_of_its_oxygens_on_Hf": 0.7}, "La": {"effective_coordination_number": 3.86, "oxygen_bond_angstrom": 2.298, "share_of_its_oxygens_on_Si": 0.22, "share_of_its_oxygens_on_Hf": 0.56}}, "Si_O_Si_bridges": 40, "oxygens_on_one_Si": 16, "O_O_bonds": 0}, "structure_from_the_learned_potentials": {"cell_angstrom": [10.5, 10.5, 29.0], "elements": "O Si Si O O Si Si O O Si O O Si O O O O O Si O O O O O O O O O Si O O Si O O O Si Si O O O Si O O O Si O O Si O O Si Si Si O Si O O O O Si O O Si Si Si O Si Si O O O O O O Hf O Hf Hf O O O O Hf Hf O Hf O O O O O O Hf Hf O O Hf Hf O O Hf O O Hf Hf O O O O Hf Hf O O Hf O O Hf O O O O O Hf O O Hf O Hf O Hf O O O O Hf O O O Hf O O O O Hf Eu O O O Eu Eu La O O Eu O La O O O Eu O O Eu O", "tags": "01110100000101101000111101010101000000001111011110100011100101011101100111221122212122111222121122112212222111121121112212121211122222121122112111111111111111111111", "positions_angstrom": [[0.079, 10.281, 7.484], [10.08, 2.997, 17.054], [7.462, 5.59, 10.779], [1.059, 3.714, 9.632], [1.404, 2.57, 7.281], [6.848, 3.248, 8.989], [5.028, 10.358, 6.849], [2.867, 2.865, 5.17], [10.083, 4.404, 7.504], [9.795, 4.608, 5.893], [2.537, 8.238, 8.253], [7.055, 4.82, 9.379], [1.362, 2.436, 5.659], [1.329, 2.074, 13.927], [5.22, 2.055, 12.206], [9.0, 10.304, 5.325], [8.032, 4.638, 11.939], [5.268, 10.115, 8.428], [1.043, 3.939, 8.08], [8.203, 4.44, 5.542], [8.634, 9.188, 9.068], [5.984, 6.15, 11.31], [0.038, 2.658, 11.545], [0.286, 8.345, 10.162], [4.459, 1.349, 6.545], [8.43, 1.494, 12.177], [0.972, 0.906, 5.269], [4.767, 8.235, 10.124], [0.024, 10.211, 5.847], [1.825, 4.546, 12.204], [4.045, 9.175, 6.316], [4.424, 1.958, 10.772], [6.815, 3.069, 7.325], [0.403, 8.743, 5.326], [2.076, 5.134, 7.686], [9.358, 0.05, 8.537], [3.682, 5.298, 7.908], [0.218, 3.483, 5.132], [10.279, 6.094, 5.443], [7.656, 1.917, 5.206], [4.61, 6.699, 10.584], [1.146, 0.251, 15.861], [5.085, 4.115, 15.052], [4.021, 0.408, 10.465], [0.621, 7.326, 6.066], [4.176, 5.592, 9.452], [10.362, 2.018, 18.314], [5.155, 9.815, 9.993], [6.445, 10.227, 10.851], [2.228, 7.192, 5.855], [2.042, 0.708, 14.532], [4.264, 2.882, 6.016], [7.805, 0.562, 6.07], [8.265, 0.832, 7.616], [9.223, 1.94, 10.808], [5.443, 2.63, 9.644], [8.465, 6.853, 10.418], [6.435, 10.212, 6.066], [4.238, 3.925, 7.274], [1.151, 3.49, 14.704], [4.31, 6.599, 7.154], [1.557, 6.331, 9.806], [3.308, 7.849, 6.864], [1.491, 3.362, 11.136], [1.169, 7.588, 8.93], [9.907, 0.822, 9.845], [7.058, 3.302, 5.754], [9.101, 8.368, 10.394], [3.59, 6.646, 11.851], [5.545, 3.432, 5.137], [0.199, 7.421, 7.65], [8.93, 2.369, 16.109], [9.178, 7.314, 17.794], [1.028, 6.385, 16.331], [4.213, 3.75, 22.342], [0.331, 3.753, 23.816], [4.592, 8.69, 18.878], [2.859, 6.081, 16.314], [5.629, 5.505, 21.859], [3.099, 5.5, 22.054], [2.773, 0.249, 23.865], [7.932, 5.091, 14.992], [6.877, 1.999, 23.442], [3.898, 2.891, 16.21], [8.35, 5.5, 22.054], [6.878, 8.998, 23.443], [3.63, 4.546, 17.512], [9.302, 0.128, 20.258], [9.527, 4.476, 17.478], [8.022, 7.248, 23.866], [5.582, 3.753, 23.814], [5.626, 2.003, 21.857], [7.638, 8.416, 16.848], [1.628, 8.997, 23.444], [6.547, 8.239, 18.945], [1.316, 5.559, 19.245], [1.628, 5.499, 23.445], [4.214, 7.25, 22.344], [3.471, 1.195, 15.164], [3.651, 9.478, 17.201], [1.628, 1.999, 23.442], [0.332, 0.253, 23.816], [9.014, 7.236, 20.228], [9.465, 3.75, 22.342], [9.464, 7.251, 22.343], [0.331, 7.254, 23.818], [0.377, 2.004, 21.859], [1.035, 9.505, 18.693], [6.062, 7.28, 16.307], [9.701, 9.051, 19.062], [6.822, 6.701, 20.287], [3.1, 8.999, 22.054], [3.714, 6.812, 14.685], [9.863, 5.588, 19.127], [8.023, 0.248, 23.865], [5.675, 2.418, 17.008], [6.534, 0.592, 12.668], [4.19, 3.847, 20.155], [2.772, 7.247, 23.867], [3.099, 2.002, 22.053], [6.305, 9.963, 16.489], [8.349, 9.0, 22.054], [7.258, 1.205, 16.551], [2.774, 3.749, 23.868], [3.215, 1.833, 17.937], [9.463, 0.251, 22.341], [4.354, 10.419, 19.86], [8.958, 1.991, 19.713], [8.659, 10.051, 17.671], [4.213, 0.25, 22.342], [5.581, 0.254, 23.815], [0.379, 5.504, 21.86], [8.35, 2.001, 22.052], [5.581, 7.253, 23.818], [2.136, 0.192, 17.562], [0.378, 9.003, 21.858], [1.931, 9.994, 13.529], [10.377, 4.3, 14.226], [6.878, 5.499, 23.444], [5.628, 9.003, 21.86], [4.539, 7.039, 20.211], [9.341, 3.914, 20.202], [8.024, 3.749, 23.867], [3.273, 5.468, 19.393], [4.764, 8.817, 15.203], [7.13, 1.496, 14.544], [8.902, 9.09, 11.8], [5.734, 9.608, 13.58], [1.393, 6.701, 11.841], [8.395, 3.406, 13.685], [10.016, 9.537, 13.646], [1.016, 3.098, 16.301], [7.285, 1.848, 18.763], [4.062, 5.035, 13.33], [2.963, 2.658, 10.984], [6.585, 4.985, 16.666], [3.494, 7.041, 18.003], [8.134, 2.593, 9.78], [2.59, 4.266, 14.879], [5.018, 1.968, 19.333], [7.123, 5.388, 19.036], [0.177, 7.393, 13.482], [9.761, 6.363, 15.16], [8.693, 8.354, 15.206]]}, "structure_after_r2SCAN": {"cell_angstrom": [10.5, 10.5, 29.0], "elements": "O Si Si O O Si Si O O Si O O Si O O O O O Si O O O O O O O O O Si O O Si O O O Si Si O O O Si O O O Si O O Si O O Si Si Si O Si O O O O Si O O Si Si Si O Si Si O O O O O O Hf O Hf Hf O O O O Hf Hf O Hf O O O O O O Hf Hf O O Hf Hf O O Hf O O Hf Hf O O O O Hf Hf O O Hf O O Hf O O O O O Hf O O Hf O Hf O Hf O O O O Hf O O O Hf O O O O Hf Eu O O O Eu Eu La O O Eu O La O O O Eu O O Eu O", "tags": "01110100000101101000111101010101000000001111011110100011100101011101100111221122212122111222121122112212222111121121112212121211122222121122112111111111111111111111", "positions_angstrom": [[0.079, 10.281, 7.484], [10.208, 2.868, 16.933], [7.506, 5.546, 10.734], [1.006, 3.726, 9.635], [1.404, 2.57, 7.281], [6.837, 3.218, 8.972], [5.028, 10.358, 6.849], [2.867, 2.865, 5.17], [10.083, 4.404, 7.504], [9.795, 4.608, 5.893], [2.537, 8.238, 8.253], [7.066, 4.789, 9.345], [1.362, 2.436, 5.659], [1.39, 1.984, 13.795], [5.192, 2.147, 12.177], [9.0, 10.304, 5.325], [8.094, 4.586, 11.872], [5.268, 10.115, 8.428], [1.043, 3.939, 8.08], [8.203, 4.44, 5.542], [8.629, 9.186, 9.055], [6.023, 6.058, 11.303], [0.006, 2.658, 11.544], [0.279, 8.352, 10.143], [4.459, 1.349, 6.545], [8.434, 1.423, 12.137], [0.972, 0.906, 5.269], [4.923, 8.213, 10.118], [0.024, 10.211, 5.847], [1.909, 4.454, 12.178], [4.045, 9.175, 6.316], [4.413, 1.924, 10.732], [6.815, 3.069, 7.325], [0.403, 8.743, 5.326], [2.076, 5.134, 7.686], [9.358, 0.05, 8.537], [3.682, 5.298, 7.908], [0.218, 3.483, 5.132], [10.279, 6.094, 5.443], [7.656, 1.917, 5.206], [4.684, 6.683, 10.555], [1.218, 0.174, 15.734], [5.169, 4.03, 15.003], [4.068, 0.344, 10.52], [0.621, 7.326, 6.066], [4.208, 5.578, 9.441], [10.514, 1.874, 18.189], [5.233, 9.808, 9.989], [6.521, 10.322, 10.8], [2.228, 7.192, 5.855], [2.114, 0.613, 14.394], [4.264, 2.882, 6.016], [7.805, 0.562, 6.07], [8.265, 0.832, 7.616], [9.211, 1.916, 10.783], [5.422, 2.603, 9.606], [8.484, 6.811, 10.354], [6.435, 10.212, 6.066], [4.238, 3.925, 7.274], [1.265, 3.413, 14.577], [4.31, 6.599, 7.154], [1.564, 6.336, 9.812], [3.308, 7.849, 6.864], [1.484, 3.308, 11.104], [1.168, 7.591, 8.93], [9.934, 0.824, 9.83], [7.058, 3.302, 5.754], [9.099, 8.336, 10.36], [3.665, 6.632, 11.806], [5.545, 3.432, 5.137], [0.199, 7.421, 7.65], [9.038, 2.23, 16.018], [9.207, 7.179, 17.624], [1.24, 6.236, 16.235], [4.224, 3.624, 22.194], [0.343, 3.626, 23.668], [4.63, 8.545, 18.716], [3.045, 5.903, 16.15], [5.64, 5.378, 21.711], [3.11, 5.373, 21.906], [2.784, 0.122, 23.716], [8.001, 5.03, 14.956], [6.888, 1.872, 23.294], [3.988, 2.742, 16.106], [8.362, 5.374, 21.906], [6.889, 8.872, 23.294], [3.717, 4.38, 17.416], [9.34, -0.002, 20.132], [9.671, 4.346, 17.384], [8.034, 7.122, 23.718], [5.593, 3.626, 23.666], [5.637, 1.876, 21.709], [7.608, 8.327, 16.757], [1.639, 8.871, 23.296], [6.595, 8.103, 18.838], [1.368, 5.451, 19.136], [1.639, 5.372, 23.297], [4.226, 7.124, 22.195], [3.551, 1.094, 15.006], [3.623, 9.364, 17.108], [1.639, 1.873, 23.294], [0.343, 0.126, 23.668], [9.062, 7.106, 20.088], [9.476, 3.623, 22.194], [9.475, 7.125, 22.194], [0.342, 7.128, 23.67], [0.388, 1.877, 21.711], [1.022, 9.392, 18.555], [6.056, 7.175, 16.236], [9.713, 8.915, 18.943], [6.846, 6.582, 20.17], [3.111, 8.872, 21.906], [3.8, 6.675, 14.508], [9.922, 5.455, 19.029], [8.034, 0.122, 23.717], [5.765, 2.294, 16.902], [6.514, 0.62, 12.618], [4.213, 3.741, 20.047], [2.784, 7.12, 23.719], [3.11, 1.875, 21.905], [6.307, 9.88, 16.436], [8.361, 8.874, 21.906], [7.344, 1.076, 16.478], [2.785, 3.622, 23.72], [3.28, 1.692, 17.79], [9.475, 0.124, 22.193], [4.38, 10.256, 19.734], [9.098, 1.863, 19.569], [8.673, 9.937, 17.584], [4.224, 0.124, 22.193], [5.592, 0.128, 23.667], [0.39, 5.378, 21.712], [8.361, 1.874, 21.904], [5.592, 7.127, 23.67], [2.139, 0.093, 17.461], [0.389, 8.877, 21.71], [2.008, 9.886, 13.41], [10.497, 4.274, 14.179], [6.89, 5.372, 23.296], [5.64, 8.876, 21.711], [4.572, 6.928, 20.078], [9.409, 3.782, 20.078], [8.035, 3.622, 23.719], [3.317, 5.342, 19.243], [4.709, 8.754, 15.037], [7.196, 1.382, 14.487], [8.867, 9.027, 11.775], [5.739, 9.587, 13.434], [1.47, 6.67, 11.903], [8.509, 3.336, 13.638], [10.014, 9.506, 13.588], [1.134, 2.981, 16.17], [7.429, 1.751, 18.628], [4.265, 4.848, 13.116], [2.919, 2.561, 10.873], [6.643, 4.861, 16.6], [3.608, 6.877, 17.855], [8.113, 2.555, 9.769], [2.737, 4.107, 14.758], [5.098, 1.843, 19.217], [7.196, 5.257, 18.957], [0.178, 7.402, 13.508], [9.823, 6.342, 15.236], [8.67, 8.361, 15.137]]}, "run_times": ["melt and quench of 2 cells with the learned potential PET-MAD, 64 runs (164 atoms): 1,841 to 7,386 s each on 4 vCPUs (AMD EPYC, Intel Xeon).", "r²SCAN relaxation in VASP, 128 runs (164 atoms): 1,684 to 7,032 s each on 16 vCPUs (AMD EPYC, Intel Xeon).", "HSE06 single point in VASP, 4 runs (164 atoms): 1,469 to 5,395 s each on 16 vCPUs (AMD EPYC, Intel Xeon)."]}